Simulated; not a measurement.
{"film": "amorphous Ga–Zn oxide (Ga:Zn = 1:1)", "defect": "an oxygen vacancy", "method": "Plane-wave PAW DFT in VASP 6.6.1, with the potentials In_d, Ga_d_GW, Zn, O and H, at 450 eV, in a periodic amorphous cell of about 72 metal atoms, made self-consistent at the one k-point (¼, ¼, ¼). Each run begins with a rough one in PBEsol, which in a charged cell gives a BRMIX warning, as it starts from neutral atoms. Every run is a single point at a structure that r²SCAN relaxed in our DFT code, in a cell that a learned potential had quenched. A defect's structure is a minimum from a search about one site. It needn't be the lowest there, nor its charge the stable one. The cell has one defect for about 100 O, and a uniform background cancels any charge. Its O are matched to the perfect film's by the least movement, which also names any vacant site, and a distance from the defect is from the nearest of that site and its H. r²SCAN and LAK are meta-GGAs, and HSE06 is a screened hybrid. A quadrupole coupling, as NMR sees it, is C_Q = eQV_zz/h, where V_zz is the largest principal value in size of the electric field gradient at the nucleus, with the atoms at rest and no spin. η is that tensor's asymmetry, from 0 to 1, and near 1 the sign of C_Q means little. Q is 2.85783 for ²H, −25.58 for ¹⁷O, 772 for ¹¹⁵In, 107 for ⁷¹Ga and 122 for ⁶⁷Zn, in mb (Pyykkö, Mol. Phys. 116, 1328, 2018), the last good to 8%. The cores are frozen, so their polarisation is left out. The atoms described are any H, any hydroxyl's O, the nearest metal to any H on metal and, where electrons are trapped, the nearby metal or pair of metals whose spheres gain most s electrons in r²SCAN. Beside an H, those must also match the metals that hold the electrons in our DFT code. If that leaves no O or no metal, the most changed one is added, which is that within 4 Å whose 1s level the defect moves most, up or down. In, Ga and Zn count as bonded to O within 2.65, 2.35 and 2.5 Å, and to H within 2.45, 2.2 and 2.25, and H to O within 1.3.", "film's_making": "The film is modelled by 8 cubic, periodic and stoichiometric cells of 162 atoms, with no surface and no hydrogen of their own. A learned potential cooled each from a melt, at 10 K/ps from 1,900 to 700 K, at no pressure. r²SCAN relaxed the cells to zero pressure, though a cube keeps a shear stress of about 1 GPa, and aged them: it put a vacancy (neutral, and +2) or a proton at each O, or a hydride beside each metal atom, relaxed, undid that and relaxed again, and kept any form that was over 0.04 eV lower with no O–O or metal–metal bond. A wider search can still find lower ones. A sputtered or ALD film isn't made so, and its structure may differ.", "known_errors": "Against PySCF's r²SCAN with all electrons in 11 small molecules, the gradients at In, Ga and Zn were on average 10 to 12% too small with the usual potentials, and 2 to 4% with semicore ones, which free the next s and p shells. With either they were about 4% too small at O, and 3% too large at H. In four cells of amorphous InGaZnO₄, semicore potentials raised In's by 10%, Ga's by 9% and Zn's by 4%. No value here is corrected for that. In five defects' cells with the usual potentials, a cutoff of 600 eV or four k-points moved an element's in r²SCAN by under 1% on average. No larger cell was tried, and no second code has repeated a film.", "lab_check": "Against seven measured couplings of Zn, Ga and O in crystalline oxides and hydroxides, r²SCAN's median miss was 20%, which misses our bar of 15%, LAK's 20% and HSE06's 18%. r²SCAN's were 20 to 26% too small at three Ga, 43% at the one Zn, and up to 17% too large at three O. With semicore potentials, which we tried afterwards, its median miss was 18%. We found none at In or H, or in a film.", "series": "Quadrupole couplings: oxygen vacancies in amorphous Ga–Zn oxide (Ga:Zn = 1:1)", "cell": {"name": "cell 8, site 152", "atoms_with_no_defect": "Ga36 Zn36 O90", "side_Å": 12.65, "film's_density_g/cm³": 5.17}, "charge": "0", "metals_about_the_vacant_site_in_the_perfect_film": "Ga2Zn", "atoms_within_4_Å_of_the_defect_or_described_below,_by_their_numbers_in_this_cell,_xyz_in_Å": "the vacant site: 0.00 0.00 0.00; Ga 28: -1.10 0.42 0.73; O 103: -0.86 0.82 -1.21; Zn 66: 1.02 -0.38 1.48; Ga 19: 0.54 -0.35 -1.87; O 125: 1.52 -1.70 -1.22; O 148: 2.53 0.63 0.82; O 119: -2.78 -0.28 0.59; O 115: -1.53 2.16 1.38; O 82: 1.68 1.12 -2.27; Zn 52: 2.32 1.94 -0.53; Zn 63: -2.20 0.00 -2.36; O 124: -0.87 -3.00 -0.90; O 126: 0.70 3.16 -0.42; Zn 68: -0.05 2.47 -2.16; O 80: 1.58 -2.52 1.41; Ga 17: 0.81 -3.23 -0.19; O 94: -0.64 -0.96 -3.14; Ga 12: -0.07 3.26 1.33; O 77: 1.02 -0.82 3.56; Ga 31: -3.47 -1.81 -0.20", "nuclei": [{"nucleus": "¹⁷O of atom 103", "is": "the most changed O within 4 Å", "neighbours_(and_how_many_O_each_metal_has)": "Ga at 1.93 Å (4 O), Zn at 1.94 Å (4 O), Ga at 2.00 Å (3 O), Zn at 2.07 Å (4 O)", "from_the_defect_Å": 1.7, "in_the_perfect_film": "Ga at 1.84 Å (4 O), Zn at 1.90 Å (4 O), Zn at 1.94 Å (4 O)", "moved_from_there_Å": 1.33, "in_the_perfect_film_in_r²SCAN": {"C_Q_MHz": 4.1, "η": 0.45}, "C_Q_MHz": {"r²SCAN": -1.46, "LAK": -1.55, "HSE06": -1.39}, "η": {"r²SCAN": 0.66, "LAK": 0.57, "HSE06": 0.77}}, {"nucleus": "⁷¹Ga of atom 28", "is": "a metal with a share of the trapped electrons", "neighbours": "O at 1.82, 1.90 and 2.00 Å; nearest metal Zn at 2.39 Å", "from_the_defect_Å": 1.39, "in_the_perfect_film": "O at 1.80, 1.83, 1.84 and 1.84 Å; nearest metal Zn at 2.91 Å", "moved_from_there_Å": 0.85, "s_electrons_gained_in_r²SCAN": 0.12, "in_the_perfect_film_in_r²SCAN": {"C_Q_MHz": -7.7, "η": 0.84}, "C_Q_MHz": {"r²SCAN": -33.1, "LAK": -34.1, "HSE06": -34.6}, "η": {"r²SCAN": 0.47, "LAK": 0.46, "HSE06": 0.46}}, {"nucleus": "⁶⁷Zn of atom 66", "is": "a metal with a share of the trapped electrons", "neighbours": "O at 1.93, 2.13 and 2.21 Å; nearest metal Ga at 2.39 Å", "from_the_defect_Å": 1.84, "in_the_perfect_film": "O at 1.90, 1.94, 2.06 and 2.10 Å; nearest metal Ga at 2.81 Å", "moved_from_there_Å": 0.27, "s_electrons_gained_in_r²SCAN": 0.1, "in_the_perfect_film_in_r²SCAN": {"C_Q_MHz": 23.0, "η": 0.46}, "C_Q_MHz": {"r²SCAN": 24.8, "LAK": 25.5, "HSE06": 25.8}, "η": {"r²SCAN": 0.75, "LAK": 0.76, "HSE06": 0.77}}], "other_atoms_within_4_Å": {"columns": "the atom (and its neighbours), its distance from the defect in Å, C_Q in MHz in the perfect film in r²SCAN, the same here in r²SCAN, LAK and HSE06, and η here in r²SCAN", "rows": ["Ga 19 (4 O) 1.98 9.2 29.4 29.5 30.2 0.62", "O 125 (Ga2Zn) 2.59 4.29 4.83 4.47 5.01 0.82", "O 148 (GaZn2) 2.73 5.04 5.35 4.89 5.55 0.22", "O 119 (Ga2Zn) 2.86 3.77 4.03 3.64 4.25 0.58", "O 115 (Ga3) 2.98 5.15 5.97 5.57 6.17 0.18", "O 82 (Ga2Zn2, was Ga2Zn) 3.04 5.12 3.32 3.14 3.47 0.28", "Zn 52 (4 O) 3.07 21.5 21.1 21.5 21.5 0.68", "Zn 63 (4 O) 3.23 24.9 -20.0 -20.3 -21.0 0.60", "O 124 (Ga2Zn) 3.25 -3.48 -3.26 -3.00 -3.41 0.83", "O 126 (GaZn3) 3.27 -2.87 -3.64 -3.52 -3.73 0.42", "Zn 68 (4 O) 3.28 22.1 -27.1 -27.5 -28.5 0.61", "O 80 (Ga2Zn2) 3.29 -1.96 2.54 2.37 2.66 0.63", "Ga 17 (5 O) 3.33 -21.3 -21.7 -21.9 -22.7 0.53", "O 94 (Ga2Zn2) 3.35 4.67 3.64 3.46 3.77 0.64", "Ga 12 (4 O) 3.52 -17.3 16.5 16.4 -17.2 0.98", "O 77 (GaZn3) 3.79 -1.46 1.89 1.81 1.98 0.82", "Ga 31 (4 O) 3.92 -12.1 -13.3 -13.3 -13.9 0.80"]}, "run_times": ["r²SCAN ground state, with core levels and field gradients, in VASP, 2 runs (161 to 162 atoms): 541 to 551 s each on 16 vCPUs (AMD EPYC).", "LAK ground state, with core levels and field gradients, in VASP (161 atoms): 845 s on 16 vCPUs (Intel Xeon).", "HSE06 ground state, with core levels and field gradients, in VASP (161 atoms): 3,995 s on 16 vCPUs (AMD EPYC)."]}